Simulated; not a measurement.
{"formula": "La6GaSi2", "space_group": "Immm", "property": "optical response and colour of a metal", "method": {"name": "r²SCAN", "program": "dft", "known_error": "In our tests on 21 metals, its reflectance near 633 nm missed the measured one by 4 percentage points in the median, but by 19 to 28 in copper, TiN and AuAl₂, and in an earlier test by 38 in VN."}, "notes": ["The spectrum is that of independent particles, without local fields or spin–orbit coupling. The free electrons' damping isn't calculated, but taken as 0.1 eV. The transitions between bands are smeared by 0.1 eV, and their lifetimes, which would smooth peaks and dips, are left out.", "A reflectance is a flat surface's at normal incidence, and the colour is that of its mirror reflection in daylight. They and ε are means over polarisations. The film is free-standing and has that mean ε, and the sunlight is AM1.5G. The sphere is far smaller than the wavelength, and a value for a range is a mean over photon energy.", "r²SCAN misplaces the f levels of La, so the transitions from or to them are unreliable.", "The lowest plasmon is taken as the first energy at which ε₁ rises through zero with an ε₂ under 2, or under 5 if that zero is sharp. The strongest peak of energy loss can lie far higher. Over 8 eV ε₁ often grazes zero, so the plasmon can be many eV wide, and another zero could have counted. Its energy hasn't been tested against measurement."], "values": {"unscreened_plasma_energy_of_free_electrons_eV": 1.59, "least_unscreened_plasma_energy_over_polarisations_eV": 1.29, "polarisation_of_plasmon_and_onset": "along b", "lowest_plasmon_eV": 12.29, "interband_onset_eV": null, "reflectance_percent": {"450 nm": 55, "550 nm": 57, "633 nm": 58, "650 nm": 58}, "permittivity_at_633_nm": {"ε1": -2.8, "ε2": 22}, "interband_ε2": {"0.5 eV": 64, "0.75 eV": 46, "1 eV": 38, "1.25 eV": 36, "1.5 eV": 28, "2 eV": 22, "3 eV": 11, "5 eV": 6.6}, "plasmonic_quality_−ε1/ε2_at_633_nm": 0.13, "colour_CIELAB": {"L*": 80, "a*": -1, "b*": 2, "C*": 2}, "sunlight_absorbed_by_an_opaque_piece_percent": 41, "daylight_through_a_10_nm_film_percent": 23, "width_of_hyperbolic_range_eV": 0.0, "absorption_of_a_small_sphere_in_water_um2_per_um3": {"400 to 700 nm": 17, "700 to 1350 nm": 4.6}, "mean_interband_ε2_from_800_to_2500_nm": 41}, "structure": {"cell": {"a": 9.966, "b": 10.378, "c": 10.553}, "sites": [["La", "8l", 0, 0.1996, 0.2462], ["La", "8m", 0.2882, 0, 0.3241], ["La", "8n", 0.2643, 0.1768, 0], ["Ga", "2a", 0, 0, 0], ["Ga", "2c", 0.5, 0.5, 0], ["Si", "4g", 0, 0.3772, 0], ["Si", "4j", 0.5, 0, 0.1121]], "relaxed_in": "r²SCAN", "starting_structure": "a calculated one from the Alexandria database"}, "ground_state": {"method": "r²SCAN", "program": "dft", "energy_above_hull_meV_per_atom": 22, "magnetic_order": "none"}, "notes_on_the_results": {"notes": ["The free electrons' plasma energy is 1.59 eV (1.3 along a, 1.8 along b and 1.7 along c). The plasmon is given for light polarised along b, where the crystal conducts best. That polarisation's ε₁ first rises through zero at 0.33 eV, but with an ε₂ of 76 that is too damped to count as a plasmon. The lowest zero that is sharp, or has little loss, is the plasmon at 12.29 eV.", "For light polarised along b, the ε₂ of the transitions between bands is already over 1 at 0.3 eV, the lowest energy that is looked at, so no onset is given. A clear window, in which it stays under 1 just above the plasmon, is looked for only where the plasmon lies under 5 eV.", "At 633 nm, depending on the polarisation, it reflects 59% along a, 58% along b and 57% along c, a contrast of 2 points.", "The absorption of a small sphere of it in water has no strong, clear peak between 0.5 and 5 eV, but rises to 80 μm² per μm³ by 5 eV. The sphere's plasmon needs ε₁ near −3.5 and a small ε₂.", "From 1.28 eV to 1.73 eV, ε₁ is negative for one polarisation and positive for another, and that is the widest of several such stretches. But to count as hyperbolic it has to be larger in size than ε₂ in both, and no such range is 0.05 eV wide. Within that stretch it comes nearest at 1.49 eV, where ε is 4.0 + 27i along a, −4.0 + 28i along b and −2.4 + 29i along c."]}, "run_times": {"this_property": ["r²SCAN single point with independent-particle optics (18 atoms, 108 k-points, 379 bands, k·p interpolation between the k-points): 1.8 min on 16 vCPUs (AMD EPYC)."]}}